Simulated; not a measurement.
{"material": "La₀.₅Y₀.₅InO₃/SrZrO₃ on SrZrO₃(001)", "family": "junctions of perovskite oxides", "design": {"substrate": "SrZrO3", "face": "001", "first": "La0.5Y0.5InO3", "second": "SrZrO3"}, "junction": "La₀.₅Y₀.₅InO₃/SrZrO₃ on SrZrO₃(001)", "structure": "perovskite", "substrate": "SrZrO₃", "face": "(001)", "method": {"program": "dft", "version": "0.2.0 for most permittivities and relaxations of superlattices", "settings": "PAW at 520 eV. Each layer is relaxed in r²SCAN as a strained bulk crystal. Its band edges are those of a dielectric-dependent hybrid, which is PBE0 with its share of exact exchange set once to the inverse of the layer's electronic permittivity in r²SCAN. r²SCAN adds the shifts from a finer k-mesh and from spin–orbit coupling. The potentials at the atoms of an r²SCAN superlattice line up the two layers, whose middles are held while the interfaces relax, and the barriers are the mean of its two interfaces'."}, "check_against_measurements": {"summary": "The barrier for holes was compared with five measured junctions (Schafranek et al., 2011; Treske et al., 2015; Baniecki et al., 2017; Kim et al., 2019; Hoffmann et al., 2026), which are too few for a verdict. Two of the five are photoemission values that their authors think 0.3 and 0.4 eV too small, and two more junctions were left out since laboratories disagree. Its mean error was 0.58 eV in a value, more than the measured values' mean size of 0.34 eV, and 0.43 eV in a change between two junctions, which beats predicting no change (0.73 eV) only through one of the five. Two barriers calculated as 1.1 eV were measured as 0.16 and 0.30 eV, and one calculated as −0.54 eV as 0.15 eV. HSE06, which hadn't been chosen beforehand, did better on the same five, with 0.37 eV in a value and 0.16 eV in a change. The barrier for electrons did worse than predicting no change, with a mean error of 1.2 eV on six junctions, whose values were derived from valence offsets and gaps, or from tunnelling fits that their authors call underestimates (Kim et al., 2017 and 2019; Cho et al., 2021). Alloys and the gaps are unchecked.", "properties": {"barrier for holes": {"bar": "missed, with too few cases, an error in a change of 0.43 eV, against a bar of 0.35 and 0.73 for predicting no change, and an error in a value of 0.58 eV, against a bar of 0.17", "least_change_taken_as_resolved": "0.75 eV"}}, "failed": {"barrier for electrons": "an error in a change of 0.83 eV, against a bar of 0.13 and 0.27 for predicting no change"}}, "warnings": "An alloy is one small ordered cell, the interfaces are undoped, and the atoms don't vibrate. Whether a layer could be grown, or would relax its strain, separate or take another structure, is untested. Each bulk layer keeps a centre of inversion, so a ferroelectric is calculated unpolarised. The superlattice's free planes can polarise. In five junctions with a titanate, barring their moves in the plane changed the r²SCAN line-up by up to 0.05 eV. Relaxed in the DFT code's r²SCAN, eleven alloys' lattice constants lay from 0.1% below to 0.8% above the interpolated ones, so an alloy's strains can be out by that much. Two B cations in equal amounts are in rock-salt order, whose gap may be far from a random alloy's. The layers share an AO plane at one interface and a BO₂ plane at the other, and the barriers are the mean of the two. Those planes leave no charge even where the cations' valences differ, so any electron gas is left out.", "definitions": "The barrier for electrons is the second layer's conduction edge less the first's, and that for holes is the first's valence edge less the second's. Of the four methods, the last is the result, and the only one that the check against measurements speaks of. The substrate only sets the lattice in the plane. Strain is positive under tension, against a lattice that in an alloy is interpolated linearly between calculated ones.", "barriers_from_the_first_layer_into_the_second_eV": {"r²SCAN": {"electrons": 0.417, "holes": 0.511}, "HSE06": {"electrons": 0.543, "holes": 0.585}, "dielectric-dependent hybrid": {"electrons": 0.597, "holes": 0.637}, "that hybrid with spin–orbit coupling": {"electrons": 0.589, "holes": 0.639}}, "calculated_alignment": "straddling (type I)", "layers": [{"material": "La₀.₅Y₀.₅InO₃", "is_an_ordered_model_of_an_alloy": true, "strains_along_the_cell_vectors_in_the_plane_percent": [0.96, 0.96], "principal_strains_in_the_plane_percent": [0.96, 0.96], "strain_along_the_growth_percent": -0.64, "mean_bonds_A": {"In–O": 2.177}, "mean_B_O_B_angles_degrees": {"in the plane": 142.0, "across the plane": 136.0}, "electronic_permittivity_r2scan": 4.38, "share_of_exact_exchange": 0.228, "orbitals_of_the_edges_r2scan": {"valence": {"O 2p": 0.945, "In 4d": 0.048}, "conduction": {"O 2s": 0.254, "O 2p": 0.152, "In 5s": 0.333, "La 5s": 0.01, "La 6s": 0.142, "Y 4s": 0.006, "Y 5s": 0.098}}, "gap_eV": {"r²SCAN": 3.355, "HSE06": 4.173, "dielectric-dependent hybrid": 4.697, "that hybrid with spin–orbit coupling": 4.697}, "structure_before_relaxing_A": {"symbols": ["O", "O", "O", "O", "O", "O", "O", "O", "O", "O", "O", "O", "In", "In", "In", "In", "La", "Y", "La", "Y"], "cell": [[5.812, 0.0, 0.0], [0.0, 5.812, 0.0], [0.0, 0.0, 8.095683]], "positions": [[1.3077, 1.5983, -0.202383], [4.2137, 1.3077, 0.202383], [1.5983, 4.5043, -0.202383], [4.5043, 4.2137, 0.202383], [0.290613, 0.0, 2.023921], [2.615387, 2.906, 2.023921], [1.3077, 1.5983, 4.250224], [4.2137, 1.3077, 3.845458], [1.5983, 4.5043, 4.250224], [4.5043, 4.2137, 3.845458], [-0.290613, 0.0, 6.071762], [3.196613, 2.906, 6.071762], [0.0, 0.0, 0.0], [2.906, 2.906, 0.0], [0.0, 0.0, 4.047841], [2.906, 2.906, 4.047841], [2.906, 0.0, 2.023921], [0.0, 2.906, 2.023921], [2.906, 0.0, 6.071762], [0.0, 2.906, 6.071762]]}, "structure_after_relaxing_A": {"symbols": ["O", "O", "O", "O", "O", "O", "O", "O", "O", "O", "O", "O", "In", "In", "In", "In", "La", "Y", "La", "Y"], "cell": [[5.812, 0.0, 0.0], [0.0, 5.812, 0.0], [0.0, 0.0, 8.089531]], "positions": [[1.097961, 1.814202, 7.532782], [4.042394, 1.145263, 0.495949], [1.769606, 4.666737, 7.593582], [4.714039, 3.997798, 0.556749], [0.65563, 0.40813, 2.022383], [2.084873, 3.170779, 2.022383], [1.097961, 1.814202, 4.601514], [4.042394, 1.145263, 3.548817], [1.769606, 4.666737, 4.540714], [4.714039, 3.997798, 3.488017], [5.15637, -0.40813, 6.067148], [3.727127, 2.641221, 6.067148], [0.0, -0.0, -0.0], [2.906, 2.906, -0.0], [0.0, -0.0, 4.044765], [2.906, 2.906, 4.044765], [2.961276, -0.306255, 2.022383], [-0.097826, 2.59448, 2.022383], [2.850724, 0.306255, 6.067148], [0.097826, 3.21752, 6.067148]]}}, {"material": "SrZrO₃", "is_an_ordered_model_of_an_alloy": false, "strains_along_the_cell_vectors_in_the_plane_percent": [0.0, 0.0], "principal_strains_in_the_plane_percent": [0.0, 0.0], "strain_along_the_growth_percent": -0.1, "mean_bonds_A": {"Zr–O": 2.1}, "mean_B_O_B_angles_degrees": {"in the plane": 156.2, "across the plane": 155.5}, "electronic_permittivity_r2scan": 4.25, "share_of_exact_exchange": 0.236, "orbitals_of_the_edges_r2scan": {"valence": {"O 2p": 0.979, "Sr 5s": 0.009}, "conduction": {"O 2p": 0.024, "Zr 4d": 0.976}}, "gap_eV": {"r²SCAN": 4.283, "HSE06": 5.302, "dielectric-dependent hybrid": 5.932, "that hybrid with spin–orbit coupling": 5.925}, "structure_before_relaxing_A": {"symbols": ["O", "O", "O", "O", "O", "O", "O", "O", "O", "O", "O", "O", "Zr", "Zr", "Zr", "Zr", "Sr", "Sr", "Sr", "Sr"], "cell": [[5.812, 0.0, 0.0], [0.0, 5.812, 0.0], [0.0, 0.0, 8.22]], "positions": [[1.3077, 1.5983, -0.205485], [4.2137, 1.3077, 0.205485], [1.5983, 4.5043, -0.205485], [4.5043, 4.2137, 0.205485], [0.290621, 0.0, 2.055], [2.615379, 2.906, 2.055], [1.3077, 1.5983, 4.315485], [4.2137, 1.3077, 3.904515], [1.5983, 4.5043, 4.315485], [4.5043, 4.2137, 3.904515], [-0.290621, 0.0, 6.165], [3.196621, 2.906, 6.165], [0.0, 0.0, 0.0], [2.906, 2.906, 0.0], [0.0, 0.0, 4.11], [2.906, 2.906, 4.11], [2.906, 0.0, 2.055], [0.0, 2.906, 2.055], [2.906, 0.0, 6.165], [0.0, 2.906, 6.165]]}, "structure_after_relaxing_A": {"symbols": ["O", "O", "O", "O", "O", "O", "O", "O", "O", "O", "O", "O", "Zr", "Zr", "Zr", "Zr", "Sr", "Sr", "Sr", "Sr"], "cell": [[5.812, 0.0, 0.0], [0.0, 5.812, 0.0], [0.0, 0.0, 8.211578]], "positions": [[1.249176, 1.657868, 7.889033], [4.155176, 1.248132, 0.322545], [1.656824, 4.563868, 7.889033], [4.562824, 4.154132, 0.322545], [0.433001, 0.10454, 2.052894], [2.472999, 3.01054, 2.052894], [1.249176, 1.657868, 4.428333], [4.155176, 1.248132, 3.783244], [1.656824, 4.563868, 4.428333], [4.562824, 4.154132, 3.783244], [5.378999, -0.10454, 6.158683], [3.339001, 2.80146, 6.158683], [0.0, 0.0, 0.0], [2.906, 2.906, 0.0], [0.0, 0.0, 4.105789], [2.906, 2.906, 4.105789], [2.941757, -0.168638, 2.052894], [-0.035757, 2.737362, 2.052894], [2.870243, 0.168638, 6.158683], [0.035757, 3.074638, 6.158683]]}}], "superlattice": {"thicknesses_A": {"La₀.₅Y₀.₅InO₃": 22.2, "SrZrO₃": 26.7}, "atoms_held": [1, 3, 6, 8, 11, 14, 17, 20, 23, 26, 29, 31, 34, 36, 39, 42, 45, 48, 51, 53, 56, 59, 63, 66, 70, 73, 76, 79, 82, 85, 89, 92, 95, 98, 102, 105, 108, 111, 115, 118], "structure_before_relaxing_A": {"symbols": ["O", "O", "O", "O", "O", "O", "O", "O", "O", "O", "O", "O", "O", "O", "O", "O", "O", "O", "O", "O", "O", "O", "O", "O", "O", "O", "O", "O", "O", "O", "O", "O", "O", "In", "In", "In", "In", "In", "In", "In", "In", "In", "In", "In", "La", "La", "La", "Y", "Y", "Y", "La", "La", "Y", "Y", "Y", "O", "O", "O", "O", "O", "O", "O", "O", "O", "O", "O", "O", "O", "O", "O", "O", "O", "O", "O", "O", "O", "O", "O", "O", "O", "O", "O", "O", "O", "O", "O", "O", "O", "O", "O", "O", "O", "O", "O", "Zr", "Zr", "Zr", "Zr", "Zr", "Zr", "Zr", "Zr", "Zr", "Zr", "Zr", "Zr", "Zr", "Sr", "Sr", "Sr", "Sr", "Sr", "Sr", "Sr", "Sr", "Sr", "Sr", "Sr", "Sr", "Sr"], "cell": [[5.812, 0.0, 0.0], [0.0, 5.812, 0.0], [0.0, 0.0, 48.933839]], "positions": [[1.097961, 1.814202, 48.37709], [1.097961, 1.814202, 7.532782], [1.097961, 1.814202, 15.622313], [4.042394, 1.145263, 8.58548], [4.042394, 1.145263, 16.675011], [1.769606, 4.666737, 48.43789], [1.769606, 4.666737, 7.593582], [1.769606, 4.666737, 15.683113], [4.714039, 3.997798, 8.64628], [4.714039, 3.997798, 16.735811], [0.65563, 0.40813, 2.022383], [0.65563, 0.40813, 10.111914], [0.65563, 0.40813, 18.201445], [2.084873, 3.170779, 2.022383], [2.084873, 3.170779, 10.111914], [2.084873, 3.170779, 18.201445], [1.097961, 1.814202, 4.601514], [1.097961, 1.814202, 12.691045], [1.097961, 1.814202, 20.780576], [4.042394, 1.145263, 3.548817], [4.042394, 1.145263, 11.638348], [4.042394, 1.145263, 19.727879], [1.769606, 4.666737, 4.540714], [1.769606, 4.666737, 12.630245], [1.769606, 4.666737, 20.719776], [4.714039, 3.997798, 3.488017], [4.714039, 3.997798, 11.577548], [4.714039, 3.997798, 19.667079], [5.15637, 5.40387, 6.067148], [5.15637, 5.40387, 14.156679], [3.727127, 2.641221, 6.067148], [3.727127, 2.641221, 14.156679], [3.727127, 2.641221, 22.24621], [0.0, 0.0, 0.0], [0.0, 0.0, 8.089531], [0.0, 0.0, 16.179062], [2.906, 2.906, 8.089531], [2.906, 2.906, 16.179062], [0.0, 0.0, 4.044765], [0.0, 0.0, 12.134296], [0.0, 0.0, 20.223827], [2.906, 2.906, 4.044765], [2.906, 2.906, 12.134296], [2.906, 2.906, 20.223827], [2.961276, 5.505745, 2.022383], [2.961276, 5.505745, 10.111914], [2.961276, 5.505745, 18.201445], [5.714174, 2.59448, 2.022383], [5.714174, 2.59448, 10.111914], [5.714174, 2.59448, 18.201445], [2.850724, 0.306255, 6.067148], [2.850724, 0.306255, 14.156679], [0.097826, 3.21752, 6.067148], [0.097826, 3.21752, 14.156679], [0.097826, 3.21752, 22.24621], [1.249176, 1.657868, 23.97656], [1.249176, 1.657868, 32.188138], [1.249176, 1.657868, 40.399716], [4.155176, 1.248132, 24.62165], [4.155176, 1.248132, 32.833228], [4.155176, 1.248132, 41.044806], [4.155176, 1.248132, 0.322545], [1.656824, 4.563868, 23.97656], [1.656824, 4.563868, 32.188138], [1.656824, 4.563868, 40.399716], [4.562824, 4.154132, 24.62165], [4.562824, 4.154132, 32.833228], [4.562824, 4.154132, 41.044806], [4.562824, 4.154132, 0.322545], [0.433001, 0.10454, 26.351999], [0.433001, 0.10454, 34.563577], [0.433001, 0.10454, 42.775155], [2.472999, 3.01054, 26.351999], [2.472999, 3.01054, 34.563577], [2.472999, 3.01054, 42.775155], [1.249176, 1.657868, 28.727438], [1.249176, 1.657868, 36.939016], [1.249176, 1.657868, 45.150594], [4.155176, 1.248132, 28.082349], [4.155176, 1.248132, 36.293927], [4.155176, 1.248132, 44.505505], [1.656824, 4.563868, 28.727438], [1.656824, 4.563868, 36.939016], [1.656824, 4.563868, 45.150594], [4.562824, 4.154132, 28.082349], [4.562824, 4.154132, 36.293927], [4.562824, 4.154132, 44.505505], [5.378999, 5.70746, 22.24621], [5.378999, 5.70746, 30.457788], [5.378999, 5.70746, 38.669366], [5.378999, 5.70746, 46.880944], [3.339001, 2.80146, 30.457788], [3.339001, 2.80146, 38.669366], [3.339001, 2.80146, 46.880944], [0.0, 0.0, 24.299105], [0.0, 0.0, 32.510683], [0.0, 0.0, 40.722261], [2.906, 2.906, 24.299105], [2.906, 2.906, 32.510683], [2.906, 2.906, 40.722261], [2.906, 2.906, 0.0], [0.0, 0.0, 28.404894], [0.0, 0.0, 36.616472], [0.0, 0.0, 44.82805], [2.906, 2.906, 28.404894], [2.906, 2.906, 36.616472], [2.906, 2.906, 44.82805], [2.941757, 5.643362, 26.351999], [2.941757, 5.643362, 34.563577], [2.941757, 5.643362, 42.775155], [5.776243, 2.737362, 26.351999], [5.776243, 2.737362, 34.563577], [5.776243, 2.737362, 42.775155], [2.870243, 0.168638, 22.24621], [2.870243, 0.168638, 30.457788], [2.870243, 0.168638, 38.669366], [2.870243, 0.168638, 46.880944], [0.035757, 3.074638, 30.457788], [0.035757, 3.074638, 38.669366], [0.035757, 3.074638, 46.880944]]}, "structure_after_relaxing_A": {"symbols": ["O", "O", "O", "O", "O", "O", "O", "O", "O", "O", "O", "O", "O", "O", "O", "O", "O", "O", "O", "O", "O", "O", "O", "O", "O", "O", "O", "O", "O", "O", "O", "O", "O", "In", "In", "In", "In", "In", "In", "In", "In", "In", "In", "In", "La", "La", "La", "Y", "Y", "Y", "La", "La", "Y", "Y", "Y", "O", "O", "O", "O", "O", "O", "O", "O", "O", "O", "O", "O", "O", "O", "O", "O", "O", "O", "O", "O", "O", "O", "O", "O", "O", "O", "O", "O", "O", "O", "O", "O", "O", "O", "O", "O", "O", "O", "O", "Zr", "Zr", "Zr", "Zr", "Zr", "Zr", "Zr", "Zr", "Zr", "Zr", "Zr", "Zr", "Zr", "Sr", "Sr", "Sr", "Sr", "Sr", "Sr", "Sr", "Sr", "Sr", "Sr", "Sr", "Sr", "Sr"], "cell": [[5.812, 0.0, 0.0], [0.0, 5.812, 0.0], [0.0, 0.0, 48.933839]], "positions": [[1.175273, 1.802991, 48.615497], [1.097961, 1.814202, 7.532782], [1.096979, 1.806319, 15.6131], [4.042394, 1.145263, 8.58548], [4.018497, 1.126257, 16.670347], [1.858073, 4.695842, 48.626546], [1.769606, 4.666737, 7.593582], [1.757722, 4.658648, 15.679742], [4.714039, 3.997798, 8.64628], [4.697415, 4.000752, 16.788833], [0.632479, 0.384857, 2.048957], [0.65563, 0.40813, 10.111914], [0.645299, 0.40845, 18.207991], [2.139772, 3.141398, 2.008716], [2.084873, 3.170779, 10.111914], [2.07618, 3.172582, 18.209359], [1.1142, 1.819099, 4.604826], [1.097961, 1.814202, 12.691045], [1.039783, 1.824814, 20.750387], [4.045413, 1.152852, 3.555244], [4.042394, 1.145263, 11.638348], [4.033918, 1.159145, 19.737014], [1.787699, 4.679391, 4.525309], [1.769606, 4.666737, 12.630245], [1.646343, 4.566901, 20.771692], [4.721381, 3.999435, 3.449853], [4.714039, 3.997798, 11.577548], [4.688006, 3.99434, 19.754924], [5.158282, 5.399829, 6.064952], [5.15637, 5.40387, 14.156679], [3.737478, 2.645393, 6.070088], [3.727127, 2.641221, 14.156679], [3.656446, 2.766467, 22.315603], [0.023131, -0.016575, -0.001706], [0.0, 0.0, 8.089531], [-0.006481, 0.000795, 16.186091], [2.906, 2.906, 8.089531], [2.898881, 2.902339, 16.188492], [-0.003504, -0.001227, 4.052753], [0.0, 0.0, 12.134296], [-0.009755, 0.010129, 20.237539], [2.925582, 2.921731, 4.050144], [2.906, 2.906, 12.134296], [2.868808, 2.888412, 20.248806], [2.950297, 5.555507, 2.016842], [2.961276, 5.505745, 10.111914], [2.953054, 5.504881, 18.213441], [5.720444, 2.579236, 1.982099], [5.714174, 2.59448, 10.111914], [5.706379, 2.600074, 18.262004], [2.848404, 0.314025, 6.066009], [2.850724, 0.306255, 14.156679], [0.107452, 3.214069, 6.070487], [0.097826, 3.21752, 14.156679], [0.09904, 3.264242, 22.161299], [1.122224, 1.77425, 23.797749], [1.249176, 1.657868, 32.188138], [1.244917, 1.65845, 40.397165], [4.079115, 1.232051, 24.663131], [4.155176, 1.248132, 32.833228], [4.147854, 1.247769, 41.040579], [4.116617, 1.288734, 0.519708], [1.577778, 4.536828, 23.892728], [1.656824, 4.563868, 32.188138], [1.653889, 4.565484, 40.400101], [4.508243, 4.195021, 24.707308], [4.562824, 4.154132, 32.833228], [4.55759, 4.153477, 41.042827], [4.636921, 4.032811, 0.509977], [0.451911, 0.14883, 26.321967], [0.433001, 0.10454, 34.563577], [0.420413, 0.108852, 42.775923], [2.450545, 2.999028, 26.331771], [2.472999, 3.01054, 34.563577], [2.462622, 3.006759, 42.77262], [1.253697, 1.662821, 28.72968], [1.249176, 1.657868, 36.939016], [1.23238, 1.668738, 45.149842], [4.164036, 1.264344, 28.079744], [4.155176, 1.248132, 36.293927], [4.137448, 1.254292, 44.501385], [1.657007, 4.572934, 28.703441], [1.656824, 4.563868, 36.939016], [1.647711, 4.569386, 45.136111], [4.555113, 4.173376, 28.067588], [4.562824, 4.154132, 36.293927], [4.543138, 4.157805, 44.493547], [5.248691, 5.485147, 22.31196], [5.386609, 5.711101, 30.447497], [5.378999, 5.70746, 38.669366], [5.339316, 5.671486, 46.861221], [3.33391, 2.811655, 30.449749], [3.339001, 2.80146, 38.669366], [3.338849, 2.786982, 46.891842], [-0.051631, 0.053583, 24.269809], [0.0, 0.0, 32.510683], [-0.004394, 0.000626, 40.727599], [2.926385, 2.940972, 24.26884], [2.906, 2.906, 32.510683], [2.901456, 2.906245, 40.719945], [2.850167, 2.909917, -0.016972], [0.003631, 0.011738, 28.390096], [0.0, 0.0, 36.616472], [-0.020691, 0.007736, 44.843145], [2.901384, 2.90763, 28.390416], [2.906, 2.906, 36.616472], [2.891427, 2.915762, 44.817486], [2.942618, 5.637035, 26.383753], [2.941757, 5.643362, 34.563577], [2.928613, 5.647256, 42.769879], [5.768719, 2.764066, 26.3421], [5.776243, 2.737362, 34.563577], [5.766778, 2.73854, 42.776364], [2.837422, 0.254138, 22.232791], [2.87117, 0.168112, 30.454996], [2.870243, 0.168638, 38.669366], [2.85962, 0.197499, 46.826133], [0.033312, 3.077114, 30.454942], [0.035757, 3.074638, 38.669366], [0.00845, 3.106008, 46.868488]]}}, "run_times": ["r²SCAN relaxation of a strained layer in the DFT code, 4 runs (20 atoms): 45 to 180 s each on 16 vCPUs (AMD EPYC, Intel Xeon).", "r²SCAN bands and permittivity of a strained layer in the DFT code, 2 runs (20 atoms): 98 to 108 s each on 16 vCPUs (Intel Xeon).", "r²SCAN, HSE06, dielectric-dependent hybrid and spin–orbit levels of a strained layer in the DFT code, 2 runs (20 atoms): 235 to 392 s each on 16 vCPUs (Intel Xeon).", "r²SCAN relaxation of the superlattice (120 atoms): 502 s on 16 vCPUs (Intel Xeon)."]}